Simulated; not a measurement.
{"subject": "Diffusion of one Co adatom on Cu(100) with a quarter monolayer of O", "series": ["Adatoms on Cu(100) with a quarter monolayer of O, in which the adatom changes", "Co adatoms on Cu(100), with a quarter monolayer of an adsorbate, in which the adsorbate changes"], "substrate": "The cell has Cu₈₀O₄ and one adatom, in 10.07 × 10.07 Å at 90°, and is 23.8 Å high. It was cut from the fcc crystal (a = 3.561 Å in r²SCAN+rVV10), with close-packed rows along x, and its lowest 32 atoms are held. The added element's arrangement is a chosen model, p(2×2) and begun in the fourfold hollows, and wasn't compared with others, such as mixed, clustered or misfitted ones. The clean slab was relaxed in each semilocal method, also from one random shake, which found nothing lower by over 0.02 eV. No other reconstruction was tried, whatever the real face does.", "method": {"r²SCAN+rVV10": "Plane-wave PAW in the DFT code, with a cutoff of 570 eV (the middle of a smooth one), 3 × 3 k-points centred on Γ, Gaussian smearing of 0.15 eV extrapolated to zero, and a dipole correction. Spin is collinear, with a free moment. Each site and saddle is converged to 0.03 eV/Å on DFT's own forces, and each saddle's DFT curvature along its path is negative or nearly zero, unless a doubt says otherwise. Forces had an SCF tolerance of 1e-6 eV an atom, which is looser than the default. Each energy had the default, and the program's search for lower electronic states.", "PBEsol": "Converged in the same way at its own lattice constant (+0.1%), with a cutoff of 510 eV. r²SCAN+rVV10's points didn't give its barriers, so it had a search of its own, from those paths.", "RPBE": "Converged in the same way at its own lattice constant (+3.2%), with a cutoff of 510 eV. r²SCAN+rVV10's points didn't give its barriers, so it had a search of its own, from those paths.", "search": "The learned potential PET-MAD-S v1.6.0, corrected to this case's 36 r²SCAN+rVV10 points, proposed the structures. From 9 unlike places it found 6 sites and traced 10 paths between sites. Exchange with the surface's atoms isn't covered. Every energy here is DFT's, but which sites a saddle joins, and the stability of each point in other directions, rest on that corrected potential.", "left_out": "The energies have no zero-point or thermal part, and no spin–orbit coupling. The cell is neutral, and the surface has no defects but those named."}, "known_errors": ["No measurement on a strained, capped, alloyed or partly covered metal was compared. Against 87 measured barriers on flat faces, mostly of metals, r²SCAN+rVV10's median error is 26% (0.08 eV), more often too high than too low, which misses our mark of 20%. Between cases that share an adatom or a substrate and differ by over 0.1 eV, it has the right order in 169 of 186 pairs, with a mean error of 47% of the mean difference. The measurements have errors too, and those of different laboratories sometimes differ severalfold. On the 67 that all three have, the median errors are 25% in r²SCAN+rVV10, 26% in PBEsol and 19% in RPBE.", "Against 26 measured adsorption energies of metal atoms, nearly all on metals, r²SCAN+rVV10's median error is 26% (0.53 eV; always guessing the measured median gives 15%), and it binds too strongly in 21. That misses our mark of 10%.", "A harder search from other starts, begun on another potential, was made for 24 random cases of this sort. It changed none of 31 barriers by over 0.03 eV, and 2 more had a value in only one of the searches. Rearranged structures are only met by chance, and it met one over 0.1 eV below the usual search's lowest in 1 of those cases. In one its lowest site was 1.6 eV (20%) higher.", "In 15 random cases on flat metals, two more layers with a finer k-mesh and more vacuum changed barriers by a mean of 0.01 eV (2% of their mean size) and at most 0.03 eV, and adsorption energies by a mean of 0.04 eV (1% or less of their mean size) and at most 0.14 eV. In 1 case the larger cell gave no barrier. In one more the two cells' lowest sites were unlike structures, 2.8 eV apart.", "In 11 random cases on flat metals, a wider cell changed barriers by a mean of 0.01 eV (3% of their mean size) and at most 0.07 eV, and adsorption energies by a mean of 0.04 eV (1% of their mean size) and at most 0.11 eV. In one more the two cells' lowest sites were unlike structures, 1.1 eV apart."], "meanings": "An adsorption energy is from the clean slab and the free atom, and is negative where the atom binds. A barrier for hopping is the highest saddle on the lowest route that was found from the adatom's lowest site to a copy of it, less that site's energy. A structure counts as rearranged, and not as a site, if an atom of the slab has left its place, or if the adatom lies over 2 Å below where it would touch the slab from above (by covalent radii). The capping O isn't counted in that height, so a site may lie between the caps or under them. At a site the O may have moved to the next hollow, but not off the slab.", "doubts": ["Some of these results are doubtful; see the notes after them."], "energies_eV": {"barrier for hopping, in the easiest direction": {"r²SCAN+rVV10": 1.112, "PBEsol": 1.377, "RPBE": 1.351}, "adsorption energy": {"r²SCAN+rVV10": -3.982, "PBEsol": -4.701, "RPBE": -3.718}}, "agreement_between_methods": ["The barrier for hopping spans 0.265 eV among these 3 methods, or 21% of their mean size.", "The adsorption energy spans 0.983 eV among these 3 methods, or 24% of their mean size.", "They agree on the sign of each energy that more than one of them gives."], "rates_per_second": {"about": "At 25, 100, 250 and 400 °C, for crossing one copy of that saddle from the site that its barrier counts from, by transition-state theory with no tunnelling or recrossing. The prefactors haven't been checked against measurements, and an error of 0.1 eV in a barrier changes a rate 49-fold at 25 °C and 5.6-fold at 400 °C.", "hopping, in the easiest direction": {"prefactor": "6.2e12, 7.8e12, 1.1e13, 1.4e13 (assumed to be kT/h, so these rates may be tenfold off or more)", "r²SCAN+rVV10": "9.9e-7, 7.4e-3, 2.1e2, 6.6e4", "PBEsol": "3.3e-11, 2.0e-6, 5.9e-1, 6.9e2", "RPBE": "9.0e-11, 4.4e-6, 1.1e0, 1.1e3", "fastest_over_slowest": "3.0e4, 3.8e3, 3.6e2, 96"}}, "routes_in_r²SCAN+rVV10": {"barrier for hopping, in the easiest direction": "Routes of this height span the whole plane. On the corrected potential one of them has 6 moves, of 1.6, 0.5, 0.5, 1.6, 0.4 and 0.7 Å, and advances by (0.0, 5.0) Å."}, "sites_and_saddles_in_r²SCAN+rVV10": {"lowest site": {"nearest_neighbours_A": "1 O at 1.75, 1 O at 1.86, 2 Cu at 2.35, 2 Cu at 2.69", "height_over_the_clean_slab's_outermost_atom_A": 0.84, "most_displaced_atom_of_the_slab": "O, by 1.51 Å, with its neighbours 1 Co at 1.75, 2 Cu at 1.94 Å", "adatom's_Bader_charge_e": 0.81, "adatom's_Hirshfeld_moment_muB": 1.98, "cell's_moment_muB": 2.17, "change_in_the_work_function_eV": -0.13, "atoms_around_the_adatom_A": "Co 0.00 0.00 0.00; O -1.75 0.00 -0.08; O 1.79 0.00 -0.53; Cu 0.78 1.35 -1.75; Cu 0.78 -1.35 -1.76; Cu -1.81 1.30 -1.52; Cu -1.81 -1.30 -1.51; Cu -0.55 0.00 -3.41; Cu 3.24 -1.24 -1.60; Cu 3.24 1.24 -1.60; Cu 2.00 0.00 -3.50; Cu 0.70 -3.79 -1.66; Cu 0.70 3.79 -1.66"}, "saddle of the hop": {"energy_over_the_lowest_site_eV": 1.112, "place": "0.5 Å from a bridge", "nearest_neighbours_A": "1 O at 1.85, 1 Cu at 2.33, 1 Cu at 2.35", "height_over_the_clean_slab's_outermost_atom_A": 0.89, "most_displaced_atom_of_the_slab": "O, by 0.38 Å", "adatom's_Bader_charge_e": 0.56, "adatom's_Hirshfeld_moment_muB": 2.16, "cell's_moment_muB": 2.25, "change_in_the_work_function_eV": -0.46, "adatom's_rough_share_of_the_motion_along_the_path": 0.41, "atoms_around_the_adatom_A": "Co 0.00 0.00 0.00; O 1.77 -0.10 -0.52; Cu 0.46 1.33 -1.86; Cu 0.49 -1.38 -1.83; Cu -1.97 1.22 -1.58; Cu -1.96 -1.28 -1.58; O -3.32 -0.03 -0.84; Cu 2.93 1.20 -1.62; Cu -0.81 -0.04 -3.49; Cu 2.97 -1.30 -1.62; Cu 1.75 -0.04 -3.55; Cu 0.44 3.75 -1.70"}, "other site 1": {"energy_over_the_lowest_site_eV": 0.531, "nearest_neighbours_A": "1 O at 1.75, 2 Cu at 2.35, 2 Cu at 2.64", "height_over_the_clean_slab's_outermost_atom_A": 0.86, "most_displaced_atom_of_the_slab": "O, by 1.54 Å, with its neighbours 1 Co at 1.75, 2 Cu at 1.93 Å", "adatom's_Bader_charge_e": 0.59, "adatom's_Hirshfeld_moment_muB": 2.29, "cell's_moment_muB": 2.44, "change_in_the_work_function_eV": -0.27, "atoms_around_the_adatom_A": "Co 0.00 0.00 0.00; O 0.00 1.74 -0.18; Cu -1.29 -0.95 -1.72; Cu 1.29 -0.95 -1.72; Cu -1.33 1.64 -1.57; Cu 1.33 1.64 -1.57; Cu 0.00 0.38 -3.41; Cu 1.27 -3.39 -1.63; Cu -1.27 -3.39 -1.63; Cu 0.00 -2.18 -3.46"}}, "in_the_other_searches": {"PBEsol": {"lowest site": {"nearest_neighbours_A": "2 O at 1.74, 4 Cu at 2.42", "size_of_the_adatom's_moment_muB": 1.73}, "saddle of the easiest hop": {"nearest_neighbours_A": "1 O at 1.71, 1 Cu at 2.26, 1 Cu at 2.35", "size_of_the_adatom's_moment_muB": 1.92}}, "RPBE": {"lowest site": {"nearest_neighbours_A": "2 O at 1.76, 4 Cu at 2.50", "size_of_the_adatom's_moment_muB": 1.85}, "saddle of the easiest hop": {"nearest_neighbours_A": "1 O at 1.74, 2 Cu at 2.40, 1 Cu at 2.71, 1 Cu at 2.75", "size_of_the_adatom's_moment_muB": 2.0}}}, "clean_surface": {"work_function_eV": {"r²SCAN+rVV10": 5.12, "PBEsol": 5.13, "RPBE": 4.9}, "top_layer's_d_band_centre_from_the_Fermi_level_eV": {"r²SCAN+rVV10": {"Cu": -2.58}}}, "free_atom": {"moment_muB": {"r²SCAN+rVV10": 3.0, "PBEsol": 3.0, "RPBE": 3.0}}, "notes_on_the_results": {"doubts": ["The search in PBEsol and RPBE ended with a site or path that DFT hadn't converged and that might change a barrier."]}, "run_times": ["r²SCAN+rVV10 relaxation of a bulk metal in the DFT code (1 atoms): 8 s on 8 vCPUs (AMD EPYC).", "r²SCAN+rVV10 relaxation of a clean slab (84 atoms): 575 s on 16 vCPUs (AMD EPYC).", "search for sites and paths on the learned potential PET-MAD-S v1.6.0 (85 atoms): 263 s on 8 vCPUs (AMD EPYC).", "r²SCAN+rVV10 single points that steer the search in the DFT code, 8 runs (85 atoms): 244 to 3,604 s each on 16 vCPUs (AMD EPYC, Intel Xeon, Intel Xeon 6975P-C, Intel Xeon Platinum 8488C).", "search for sites and paths on the learned potential PET-MAD-S v1.6.0, corrected to the DFT points so far, 17 runs (85 atoms): 308 to 1,275 s each on 8 vCPUs (AMD EPYC, Intel Xeon).", "r²SCAN+rVV10 points that settle a minimum, and its search for lower states, in the DFT code, 3 runs (85 atoms): 999 to 2,576 s each on 16 vCPUs (AMD EPYC, Intel Xeon).", "r²SCAN+rVV10 points that settle a saddle, and its search for lower states, in the DFT code, 2 runs (85 atoms): 3,334 to 3,384 s each on 16 vCPUs (Intel Xeon 6975P-C).", "r²SCAN+rVV10 single point of a clean slab, with the search for lower states, in the DFT code (84 atoms): 527 s on 16 vCPUs (AMD EPYC).", "r²SCAN+rVV10 states of a free atom in the DFT code (1 atoms): 275 s on 8 vCPUs (AMD EPYC).", "PBEsol relaxation of a bulk metal in the DFT code (1 atoms): 7 s on 8 vCPUs (AMD EPYC).", "PBEsol relaxation of a clean slab, 2 runs (84 atoms): 32 to 338 s each on 16 vCPUs (AMD EPYC).", "PBEsol single point of a clean slab, with the search for lower states, in the DFT code (84 atoms): 331 s on 16 vCPUs (AMD EPYC).", "PBEsol states of a free atom in the DFT code (1 atoms): 52 s on 8 vCPUs (AMD EPYC).", "PBEsol points that settle a minimum, and its search for lower states, in the DFT code (85 atoms): 1,554 s on 16 vCPUs (Intel Xeon).", "PBEsol points that settle a saddle, and its search for lower states, in the DFT code, 5 runs (85 atoms): 676 to 1,056 s each on 16 vCPUs (AMD EPYC, Intel Xeon).", "PBEsol single points that steer the search in the DFT code, 5 runs (85 atoms): 144 to 399 s each on 16 vCPUs (AMD EPYC, Intel Xeon).", "RPBE relaxation of a bulk metal in the DFT code (1 atoms): 6 s on 8 vCPUs (AMD EPYC).", "RPBE relaxation of a clean slab, 2 runs (84 atoms): 24 to 418 s each on 16 vCPUs (AMD EPYC).", "RPBE single point of a clean slab, with the search for lower states, in the DFT code (84 atoms): 414 s on 16 vCPUs (AMD EPYC).", "RPBE states of a free atom in the DFT code (1 atoms): 26 s on 8 vCPUs (AMD EPYC).", "RPBE points that settle a minimum, and its search for lower states, in the DFT code, 2 runs (85 atoms): 660 to 861 s each on 16 vCPUs (AMD EPYC).", "RPBE points that settle a saddle, and its search for lower states, in the DFT code, 6 runs (85 atoms): 799 to 2,135 s each on 16 vCPUs (AMD EPYC, Intel Xeon).", "RPBE single points that steer the search in the DFT code, 6 runs (85 atoms): 236 to 854 s each on 16 vCPUs (AMD EPYC, AMD EPYC 9755, Intel Xeon)."]}